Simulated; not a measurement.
{"formula": "SrZn2Al6", "space_group": "P4/mmm", "property": "electric field gradients and quadrupole couplings", "method": {"name": "r²SCAN", "program": "dft", "known_error": "In our tests on 74 crystals, 83 quadrupole couplings of various elements lay typically 10% from the measured ones, and within 25% four times in five, though small ones can be far off."}, "notes": ["The gradients are for atoms at rest. Vzz is the tensor's principal value of largest size. A coupling is the size of eQVzz/h, for the isotope's tabulated quadrupole moment Q (Stone, IAEA, INDC(NDS)-0833, 2021). A site's number counts its element's sites in the structure's order."], "caution": "Some of these results are doubtful; see the notes after them.", "structure": {"cell": {"a": 4.108, "c": 9.833}, "sites": [["Sr", "1a", 0, 0, 0], ["Zn", "2h", 0.5, 0.5, 0.1325], ["Al", "1b", 0, 0, 0.5], ["Al", "1d", 0.5, 0.5, 0.5], ["Al", "4i", 0, 0.5, 0.2992]], "relaxed_in": "r²SCAN", "starting_structure": "a calculated one from the Alexandria database"}, "values": {"sites": {"Sr": {"Vzz_1e21_V_per_m2": 1.46, "asymmetry": 0.0, "isotope": "87Sr", "quadrupole_coupling_size_MHz": 10.8, "highest_NQR_line_MHz": 1.8}, "Zn": {"Vzz_1e21_V_per_m2": -2.69, "asymmetry": 0.0, "isotope": "67Zn", "quadrupole_coupling_size_MHz": 7.95, "highest_NQR_line_MHz": 2.38}, "Al1": {"Vzz_1e21_V_per_m2": -0.54, "asymmetry": 0.0, "Vzz_axis": "along c", "isotope": "27Al", "quadrupole_coupling_size_MHz": 1.92, "highest_NQR_line_MHz": 0.575}, "Al2": {"Vzz_1e21_V_per_m2": -0.01}, "Al3": {"Vzz_1e21_V_per_m2": 1.36, "asymmetry": 0.39, "Vzz_axis": "at right angles to c", "isotope": "27Al", "quadrupole_coupling_size_MHz": 4.83, "highest_NQR_line_MHz": 1.41}}}, "ground_state": {"method": "r²SCAN", "program": "dft", "energy_above_hull_meV_per_atom": 63, "magnetic_order": "none"}, "notes_on_the_results": {"notes": ["At Al2, a coarser mesh of k-points changes the gradient by 52%.", "By Löwdin's projections, Al1's p orbital along the axis of Vzz holds 0.69 electrons, and the two across it 0.67 each on average; Al2's p orbital along the axis of Vzz holds 0.64 electrons, and the two across it 0.65 each on average; Al3's p orbital along the axis of Vzz holds 0.66 electrons, and the two across it 0.84 each on average. These counts move charge from anions to cations, so they compare only between sites with like neighbours, and to about 0.03 electron. In our tests an imbalance of under 0.2 electron followed the gradient poorly.", "At Sr and Zn, a coarser mesh of k-points may change the gradient by up to a quarter, or by 0.04 × 10²¹ V/m² where it is small.", "At Al2 the asymmetry comes out as 0.00, with Vzz along c, and 27Al's coupling and highest NQR line as 0.051 and 0.015 MHz. Only Vzz is given as a value, and it shows only that the gradient is near zero, since in a metal so small a one may be mostly the k-mesh's noise."]}, "run_times": {"this_property": ["r²SCAN single point with electric field gradients (9 atoms, 2,352 k-points): 9 s on 16 vCPUs (AMD EPYC).", "r²SCAN single point with electric field gradients (9 atoms, 1,152 k-points): 17 s on 4 vCPUs (AMD EPYC).", "r²SCAN single point (9 atoms, 576 k-points): 16 s on 4 vCPUs (AMD EPYC).", "Together these used 4.6 vCPU-minutes."]}}